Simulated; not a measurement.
{"formula": "V6AuSn", "space_group": "Amm2", "property": "magnetocrystalline anisotropy and orbital moments", "method": {"name": "r²SCAN with spin–orbit coupling, in the projected form, by second variation, summed by tetrahedra, without the spins' canting", "program": "dft", "known_error": "On 20 ferromagnetic metals in our tests, given their measured structures and orders, it had the measured easy direction for 16 and the anisotropy constant within a factor of two for 10, but another order can reverse its sign. r²SCAN has no unique form for spins that can tilt. On 60 random magnets with small cells, in the DFT code but with smearing, older PAW data and coarser k-meshes, the spin–orbit part in its multicollinear form, which we trust less, differed from the projected form's by a median of 21%, and had the other sign for 6."}, "notes": ["In the calculated order, spins are opposed in all of the V3–V4 pairs at 2.82 Å and in all of the V3–V3 pairs at 2.83 Å. An element's sites are numbered as they come in the structure. The real crystal's pattern can be another.", "With so heavy an element, second variation can be a third off a self-consistent result.", "The anisotropy is for 0 K, and includes the dipolar energy. We haven't tested the orbital moments against measurements.", "The remaining notes are on the crystal's structure and ground state.", "r²SCAN can give a metal moments that are too large, or that the real one lacks, and can choose the wrong order.", "r²SCAN's large moments on V made several metals' volumes over 5% too large in our tests."], "caution": "The crystal's structure or ground state is in some doubt; see the notes after the results.", "structure": {"cell": {"a": 4.425, "b": 5.919, "c": 9.284}, "sites": [["V", "2a", 0, 0, 0], ["V", "2b", 0.5, 0, 0.2587], ["V", "4d", 0, 0.2391, 0.2244], ["V", "4e", 0.5, 0.2427, 0.0358], ["Au", "2a", 0, 0, 0.4716], ["Sn", "2b", 0.5, 0, 0.7869]], "relaxed_in": "r²SCAN", "starting_structure": "a calculated one from the Alexandria database"}, "values": {"anisotropy_constant_MJ_per_m3": 1.56, "anisotropy_energy_meV_per_magnetic_atom": 0.3, "easy_axis": "b", "hard_axis": "c", "direction_is_clear_of_the_k_point_error": true, "orbital_moments_μB": {"spins along b": {"V3": -0.017, "V4": -0.02}, "spins along a": {"V3": -0.021, "V4": -0.023}}}, "ground_state": {"method": "r²SCAN", "program": "dft", "energy_above_hull_meV_per_atom": 45, "magnetic_order": "antiferromagnetic"}, "notes_on_the_results": {"notes": ["Spin–orbit coupling is added to the collinear state by second variation. In r²SCAN the spin moments within atomic spheres are V3 ±1.51, V4 ±1.47 μB.", "The easiest direction is b. Spins along a cost 0.296 meV per magnetic atom more, and along c, the hardest, 0.537. The barrier between the first two is K = 1.56 MJ/m³, to within about 0.12 from the k-points and how they are summed.", "In meV per magnetic atom, the energy along a less that along b is made of +0.252 from spin–orbit coupling in second variation with smearing, +0.047 from removing the smearing and −0.002 from the dipolar fields between the atoms (without a sample's shape). Half the change in each element's spin–orbit energy is V −0.023, Au +0.254, Sn +0.018. That splits what two elements cause together equally between them, and would add up to the first part if second order were exact.", "Orbital moments are means over a site's atoms, projected on orthogonalised (Löwdin) atomic orbitals, in second variation, and positive where parallel to the atom's spin.", "The dipolar part is summed over the spin density of the run without spin–orbit coupling. It leaves out each atom's field on itself, taking an atom to be all the points that lie nearest to it.", "In its projected form, r²SCAN sees the spin density only along the direction that is being tested, so a tilt of the spins away from that direction has no exchange field. Symmetry lets the spins cant when they lie along some of these directions. The projected form leaves out the energy of that canting, which can exceed the whole anisotropy, and reverse its sign.", "The finest k-mesh has 4,860 points. The directions' energies are summed on it by tetrahedra, which have no smearing but converge more slowly with the k-mesh. The density, the spin and orbital moments and the elements' shares have a Gaussian smearing of 0.1 eV. The PAW data and the cutoff, of 462 eV, are the defaults of the DFT code.", "The remaining notes are on the crystal's structure and ground state.", "The crystal's relaxation moved far from the starting structure.", "Against the structure on which the magnetic orders were first compared, the lowest one's relaxation strains the crystal by up to 4.5% and shifts atoms by up to 0.20 Å."]}, "run_times": {"this_property": ["r²SCAN single point (16 atoms, 180 k-points, spin-polarised): 2.8 min on 16 vCPUs (Intel Xeon).", "NumPy and SciPy, dipolar sum over the spin density: 12 s on 16 vCPUs (Intel Xeon).", "r²SCAN single point with force-theorem magnetic anisotropy, continued from the converged state, 2 runs (16 atoms, 180 k-points, spin-polarised): 17 min (1,440-point k-mesh for the non-self-consistent bands) and 24 min (4,860-point k-mesh for the non-self-consistent bands) on 16 vCPUs (Intel Xeon).", "Together these used 12 vCPU-hours."]}}